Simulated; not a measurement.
{"material": "amorphous SiO₂/largely crystalline HfO₂ with an oxide layer of 75% Ta and 25% Zr", "family": "dipole layers between amorphous silica and largely crystalline hafnia", "design": {"dopant": "Zr", "codopant": "Ta", "share": 75}, "added_cations_1e14_per_cm2": {"Ta": 5.44, "Zr": 1.81}, "method": "Learned potentials made this structure. NEP89 quenched the two films, and PET-MAD relaxed them, and then, with every mass set to 25 u, melted the middle of the stack at 5000 K, held it at 3200 K for 4.5 ps, cooled it to 1400 K in 9 ps and then to 100 K, and relaxed it. r²SCAN at 500 eV (PAW, Γ point, dipole correction) then relaxed it for up to 12 steps, towards 0.12 eV/Å. Atoms tagged 0 stayed where the potentials put them, and those tagged 2 moved as one body. The undoped stacks' and crystalline oxides' values were calculated beforehand in the DFT code, with the same PAW files. A threshold shift is the vacuum step of a blank, which is the same stack with a layer of HfO₂, less this stack's.", "check_against_measurements": "This method missed its check: for six elements, differences between mean shifts were 0.32 V off, where 0.25 was allowed and predicting no change gives 0.44. That supports a large change's direction, and not its size. The other quantities are unchecked. No measured shift was compared for Zr.", "limits": "There is no silicon channel, gate metal or fixed charge, and the layer was put at the interface by hand. The potentials have no explicit long-range electrostatics. PET-MAD's energies favour large dipoles more than r²SCAN's do, so it probably exaggerates differences between layers. The slab's free faces can set its gap. The melt's height is fixed by an assumed volume for each oxide, which the added thickness mostly repeats.", "note": "This is one small glass. Its step scatters from glass to glass by 0.6 to 1.2 V, depending on the layer, so only the mean of many is a prediction. A state's shares are as the DFT code divides it among the atoms, and another division would give other shares.", "zero_of_the_shifts": "The blank only adds HfO₂ to HfO₂, which should shift nothing, yet its vacuum step lies 0.26 ± 0.05 V from that of the stack with no layer, for an unknown cause. So the zero of these shifts is unsure by about that much, and those from the blank were mostly more negative than the measured ones. This layer's mean shift is negative from the blank and positive from the stack with no layer, so the calculation doesn't show which way it moves a threshold.", "threshold_shift_of_all_cells_V": {"mean": -0.092, "standard_error": 0.071, "cells": 126, "mean_from_the_stack_with_no_layer": 0.18}, "r2SCAN": {"vacuum_step_hafnia_less_silica_eV": -1.566, "slab_gap_eV": 4.285, "highest_filled_state_shares": {"Si": 0.0, "O": 0.96, "Hf": 0.04, "Ta": 0.0, "Zr": 0.0}, "lowest_empty_state_shares": {"Si": 0.01, "O": 0.34, "Hf": 0.05, "Ta": 0.57, "Zr": 0.03}, "threshold_shift_V": -0.516, "largest_force_left_eV_per_angstrom": 0.054, "dopants": {"Ta": {"effective_coordination_number": 4.85, "oxygen_bond_angstrom": 1.923, "share_of_its_oxygens_on_Si": 0.36, "share_of_its_oxygens_on_Hf": 0.46}, "Zr": {"effective_coordination_number": 5.04, "oxygen_bond_angstrom": 2.048, "share_of_its_oxygens_on_Si": 0.27, "share_of_its_oxygens_on_Hf": 0.55}}, "Si_O_Si_bridges": 41, "oxygens_on_one_Si": 14, "O_O_bonds": 0}, "structure_from_the_learned_potentials": {"cell_angstrom": [10.5, 10.5, 30.0], "elements": "Si Si Si O O Si O Si O O O O O Si O Si O Si O O O Si O O Si O O O O O Si Si Si O Si Si O Si O O O O Si O Si O O O O O Si Si O O O Si Si O O O Si O O Si O O O O O O O O Hf O O O Hf O O O O O O O O O O O Hf Hf O O O O Hf O Hf Hf Hf Hf Hf O O O O Hf O Hf O Hf Hf O O O O Hf O O Hf O Hf Hf Hf O O Hf Hf O Hf Hf O O O O Hf O O O O O O O O O O O O O O O O O O O O Ta O Zr O Ta Ta O O O Ta O O O Zr Ta Ta", "tags": "100000100111101010100010000011111100110000011010001111111110111101101000122212212212222111111221112121211212122211211122211221112212212111221221111111111111111111111111111", "positions_angstrom": [[2.969, 5.776, 11.607], [4.351, 6.326, 9.011], [2.448, 8.462, 8.162], [2.838, 4.144, 6.322], [7.627, 9.33, 5.464], [5.653, 1.527, 7.912], [5.156, 0.797, 9.216], [7.677, 0.293, 6.159], [6.146, 0.677, 6.592], [8.919, 4.047, 14.531], [6.656, 6.214, 12.673], [4.1, 6.376, 10.612], [8.529, 4.681, 11.965], [7.079, 5.138, 6.264], [7.068, 9.686, 11.125], [1.261, 4.443, 6.572], [10.39, 3.451, 10.318], [0.442, 7.311, 6.513], [4.518, 9.721, 11.073], [1.574, 8.473, 6.779], [0.241, 3.421, 5.771], [9.214, 2.897, 6.087], [8.446, 6.334, 18.937], [8.537, 1.519, 5.428], [8.112, 7.9, 6.094], [5.745, 7.101, 8.853], [7.882, 7.853, 7.715], [10.353, 6.924, 7.964], [0.004, 6.151, 10.222], [0.599, 1.158, 11.556], [10.476, 7.592, 9.45], [8.654, 9.952, 10.735], [7.98, 6.167, 11.754], [9.117, 2.338, 12.491], [7.291, 6.694, 8.704], [4.309, 4.074, 7.001], [5.347, 8.649, 13.128], [8.286, 3.569, 13.106], [3.362, 9.729, 8.51], [4.557, 2.524, 7.313], [8.149, 4.062, 5.703], [8.451, 0.153, 7.576], [8.473, 1.536, 8.445], [9.385, 8.716, 9.917], [3.928, 10.495, 9.802], [7.405, 5.312, 7.856], [1.416, 8.355, 9.436], [3.285, 7.091, 8.076], [7.002, 2.208, 8.515], [9.685, 7.836, 5.66], [5.755, 9.837, 12.108], [8.124, 3.939, 15.947], [7.826, 6.464, 10.181], [2.121, 4.859, 10.562], [9.281, 9.889, 12.24], [9.141, 8.608, 13.211], [2.075, 0.622, 11.84], [8.835, 0.868, 9.925], [0.025, 8.484, 14.008], [4.376, 4.826, 8.435], [0.001, 2.631, 11.712], [5.29, 7.208, 15.826], [2.858, 1.555, 12.921], [0.721, 4.734, 9.771], [0.984, 4.418, 8.192], [2.75, 0.889, 10.392], [2.051, 9.638, 12.432], [9.368, 2.627, 7.685], [9.019, 7.262, 12.329], [7.318, 6.586, 5.53], [1.026, 5.926, 5.934], [5.529, 4.662, 6.075], [1.605, 10.061, 20.554], [3.89, 6.396, 22.75], [6.377, 1.15, 24.509], [3.89, 9.896, 22.751], [6.497, 2.986, 20.384], [6.419, 6.397, 22.552], [1.172, 6.392, 22.573], [0.053, 4.699, 20.825], [6.376, 4.648, 24.506], [3.577, 1.143, 24.569], [5.916, 1.111, 20.917], [8.816, 8.144, 24.572], [1.131, 4.643, 24.529], [6.377, 8.153, 24.502], [9.146, 2.89, 22.757], [8.164, 2.478, 19.375], [6.615, 9.755, 20.404], [4.004, 8.28, 19.097], [5.28, 8.184, 20.836], [7.815, 4.615, 20.771], [4.177, 4.942, 17.134], [6.418, 9.904, 22.548], [2.428, 6.394, 24.152], [2.596, 4.529, 20.756], [1.653, 6.386, 20.542], [9.183, 4.437, 19.264], [10.264, 1.141, 23.052], [9.595, 1.055, 18.947], [7.669, 9.895, 24.137], [2.936, 10.128, 18.655], [1.173, 9.895, 22.571], [0.153, 2.909, 18.952], [2.609, 3.045, 18.683], [2.428, 2.892, 24.152], [6.217, 4.763, 18.731], [10.261, 4.641, 23.055], [5.351, 9.978, 18.764], [7.669, 6.394, 24.139], [2.428, 9.894, 24.153], [9.146, 9.892, 22.755], [3.373, 6.325, 19.323], [2.595, 1.235, 20.767], [6.421, 2.893, 22.549], [1.496, 2.882, 20.511], [1.702, 3.288, 15.214], [5.781, 7.234, 18.525], [7.669, 2.891, 24.138], [3.576, 8.144, 24.568], [5.008, 4.646, 23.033], [4.003, 4.417, 19.167], [6.75, 6.325, 20.301], [1.174, 2.888, 22.57], [3.892, 2.895, 22.753], [9.471, 8.114, 19.306], [1.3, 2.9, 17.122], [2.722, 7.972, 17.461], [5.007, 8.148, 23.031], [5.009, 1.146, 23.032], [0.125, 1.091, 17.126], [1.132, 8.145, 24.529], [8.815, 4.641, 24.57], [0.546, 6.714, 18.928], [10.262, 8.144, 23.054], [5.203, 4.594, 20.902], [0.367, 9.797, 18.945], [5.087, 2.441, 18.812], [1.133, 1.145, 24.529], [8.819, 1.14, 24.571], [10.465, 1.093, 20.826], [9.146, 6.393, 22.76], [3.575, 4.645, 24.567], [8.269, 10.033, 19.156], [7.952, 8.619, 14.299], [7.188, 2.597, 15.879], [1.015, 3.481, 12.658], [7.835, 8.049, 20.617], [7.132, 5.274, 15.953], [3.494, 4.754, 12.771], [5.851, 0.605, 13.165], [1.207, 4.935, 17.217], [9.093, 3.978, 17.211], [6.77, 3.105, 13.363], [2.269, 9.484, 15.22], [1.35, 6.782, 16.925], [0.041, 8.14, 20.974], [1.523, 9.95, 17.039], [2.279, 6.985, 12.428], [5.881, 1.906, 14.595], [2.634, 3.282, 13.641], [4.37, 2.891, 14.615], [5.299, 0.843, 16.261], [2.607, 8.304, 20.598], [4.375, 0.965, 17.868], [1.843, 6.789, 15.106], [0.091, 8.212, 16.913], [2.725, 1.285, 16.869], [6.376, 7.436, 14.19], [1.836, 8.293, 13.805], [5.735, 5.892, 17.12]]}, "structure_after_r2SCAN": {"cell_angstrom": [10.5, 10.5, 30.0], "elements": "Si Si Si O O Si O Si O O O O O Si O Si O Si O O O Si O O Si O O O O O Si Si Si O Si Si O Si O O O O Si O Si O O O O O Si Si O O O Si Si O O O Si O O Si O O O O O O O O Hf O O O Hf O O O O O O O O O O O Hf Hf O O O O Hf O Hf Hf Hf Hf Hf O O O O Hf O Hf O Hf Hf O O O O Hf O O Hf O Hf Hf Hf O O Hf Hf O Hf Hf O O O O Hf O O O O O O O O O O O O O O O O O O O O Ta O Zr O Ta Ta O O O Ta O O O Zr Ta Ta", "tags": "100000100111101010100010000011111100110000011010001111111110111101101000122212212212222111111221112121211212122211211122211221112212212111221221111111111111111111111111111", "positions_angstrom": [[3.025, 5.667, 11.583], [4.351, 6.326, 9.011], [2.448, 8.462, 8.162], [2.838, 4.144, 6.322], [7.627, 9.33, 5.464], [5.653, 1.527, 7.912], [5.16, 0.8, 9.216], [7.677, 0.293, 6.159], [6.146, 0.677, 6.592], [9.172, 4.019, 14.466], [6.669, 6.213, 12.634], [4.119, 6.356, 10.611], [8.604, 4.706, 11.958], [7.079, 5.138, 6.264], [7.114, 9.67, 11.144], [1.261, 4.443, 6.572], [10.443, 3.405, 10.312], [0.442, 7.311, 6.513], [4.573, 9.758, 11.098], [1.574, 8.473, 6.779], [0.241, 3.421, 5.771], [9.214, 2.897, 6.087], [8.824, 6.195, 18.861], [8.537, 1.519, 5.428], [8.112, 7.9, 6.094], [5.745, 7.101, 8.853], [7.882, 7.853, 7.715], [10.353, 6.924, 7.964], [0.046, 6.129, 10.226], [0.633, 1.074, 11.565], [10.496, 7.571, 9.454], [8.695, 9.946, 10.744], [8.01, 6.172, 11.742], [9.189, 2.328, 12.454], [7.291, 6.694, 8.704], [4.309, 4.074, 7.001], [5.371, 8.666, 13.139], [8.418, 3.581, 13.092], [3.362, 9.729, 8.51], [4.557, 2.524, 7.313], [8.149, 4.062, 5.703], [8.451, 0.153, 7.576], [8.473, 1.536, 8.445], [9.414, 8.703, 9.928], [3.952, 10.477, 9.806], [7.405, 5.312, 7.856], [1.429, 8.339, 9.44], [3.285, 7.091, 8.076], [7.002, 2.208, 8.515], [9.685, 7.836, 5.66], [5.814, 9.86, 12.135], [8.476, 3.916, 15.931], [7.861, 6.476, 10.171], [2.167, 4.794, 10.522], [9.333, 9.878, 12.248], [9.193, 8.612, 13.234], [2.098, 0.505, 11.848], [8.848, 0.861, 9.923], [0.067, 8.441, 14.054], [4.376, 4.826, 8.435], [0.086, 2.569, 11.692], [5.444, 7.08, 15.8], [2.924, 1.398, 12.935], [0.746, 4.706, 9.769], [0.984, 4.418, 8.192], [2.751, 0.831, 10.401], [2.041, 9.504, 12.406], [9.368, 2.627, 7.685], [9.03, 7.268, 12.354], [7.318, 6.586, 5.53], [1.026, 5.926, 5.934], [5.529, 4.662, 6.075], [2.005, 9.826, 20.494], [4.396, 6.21, 22.702], [6.883, 0.963, 24.461], [4.396, 9.709, 22.703], [7.001, 2.838, 20.366], [6.926, 6.21, 22.504], [1.678, 6.206, 22.525], [0.539, 4.471, 20.846], [6.882, 4.461, 24.458], [4.084, 0.956, 24.522], [6.421, 0.951, 20.901], [9.323, 7.957, 24.524], [1.638, 4.456, 24.481], [6.883, 7.966, 24.454], [9.653, 2.703, 22.709], [8.668, 2.398, 19.327], [7.021, 9.603, 20.329], [4.411, 8.126, 19.022], [5.708, 8.008, 20.77], [8.292, 4.507, 20.689], [4.654, 4.689, 17.053], [6.925, 9.717, 22.5], [2.935, 6.207, 24.104], [3.054, 4.282, 20.581], [2.131, 6.154, 20.486], [9.706, 4.372, 19.23], [10.77, 0.954, 23.004], [9.992, 0.918, 18.909], [8.176, 9.708, 24.089], [3.275, 9.956, 18.588], [1.68, 9.708, 22.523], [0.668, 2.752, 18.892], [3.226, 2.583, 18.561], [2.935, 2.705, 24.104], [6.597, 4.738, 18.685], [10.768, 4.454, 23.007], [5.661, 9.931, 18.783], [8.176, 6.207, 24.091], [2.935, 9.707, 24.105], [9.652, 9.705, 22.707], [3.869, 6.149, 19.267], [3.062, 0.982, 20.727], [6.928, 2.706, 22.501], [1.972, 2.62, 20.475], [1.808, 3.159, 15.153], [6.213, 7.214, 18.418], [8.176, 2.704, 24.09], [4.083, 7.957, 24.52], [5.514, 4.459, 22.985], [4.487, 4.202, 19.063], [7.171, 6.195, 20.23], [1.68, 2.701, 22.522], [4.398, 2.708, 22.705], [9.882, 7.942, 19.22], [1.713, 2.672, 17.063], [2.957, 7.775, 17.45], [5.513, 7.961, 22.983], [5.515, 0.959, 22.984], [0.448, 0.924, 17.08], [1.639, 7.958, 24.481], [9.322, 4.454, 24.522], [0.86, 6.321, 18.963], [10.769, 7.957, 23.006], [5.67, 4.41, 20.857], [0.755, 9.639, 18.887], [5.617, 2.331, 18.868], [1.639, 0.958, 24.481], [9.325, 0.953, 24.523], [10.929, 0.93, 20.778], [9.653, 6.206, 22.712], [4.082, 4.458, 24.519], [8.667, 9.919, 19.118], [7.992, 8.671, 14.307], [7.438, 2.648, 15.887], [1.15, 3.384, 12.61], [8.263, 7.91, 20.544], [7.564, 5.312, 15.965], [3.605, 4.631, 12.699], [5.994, 0.607, 13.208], [1.866, 4.705, 17.305], [9.532, 3.922, 17.14], [6.902, 3.149, 13.402], [2.49, 9.238, 15.169], [1.618, 6.549, 16.945], [0.509, 7.986, 20.895], [1.86, 9.789, 17.004], [2.284, 6.834, 12.419], [6.08, 1.918, 14.638], [2.765, 3.152, 13.595], [4.508, 2.805, 14.594], [5.558, 0.913, 16.356], [3.042, 8.096, 20.53], [4.623, 0.945, 17.96], [1.858, 6.621, 15.088], [0.254, 7.9, 17.088], [2.995, 1.026, 16.729], [6.443, 7.448, 14.149], [1.865, 8.141, 13.777], [6.107, 5.812, 17.067]]}, "run_times": ["melt and quench of 2 cells with the learned potential PET-MAD, 64 runs (171 atoms): 2,105 to 7,622 s each on 4 vCPUs (AMD EPYC, Intel Xeon).", "r²SCAN relaxation, 127 runs (171 atoms): 131 to 678 s each on 16 vCPUs (AMD EPYC, Intel Xeon).", "HSE06 single point, 4 runs (171 atoms): 549 to 724 s each on 16 vCPUs (AMD EPYC)."]}